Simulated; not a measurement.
{"formula": "LaCu2As2", "space_group": "P4/nmm", "property": "electric field gradients and quadrupole couplings", "method": {"name": "r²SCAN", "program": "dft", "known_error": "In our tests on 74 crystals, 83 quadrupole couplings of various elements lay typically 10% from the measured ones, and within 25% four times in five, though small ones can be far off."}, "notes": ["The gradients are for atoms at rest. Vzz is the tensor's principal value of largest size. A coupling is the size of eQVzz/h, for the isotope's tabulated quadrupole moment Q (Stone, IAEA, INDC(NDS)-0833, 2021). A site's number counts its element's sites in the structure's order."], "caution": "Some of these results are doubtful; see the notes after them.", "values": {"sites": {"La": {"Vzz_1e21_V_per_m2": 0.39, "asymmetry": 0.0, "isotope": "139La", "quadrupole_coupling_size_MHz": 1.95, "highest_NQR_line_MHz": 0.418}, "Cu1": {"Vzz_1e21_V_per_m2": 0.23, "asymmetry": 0.0, "Vzz_axis": "along c", "isotope": "63Cu", "quadrupole_coupling_size_MHz": 1.24, "highest_NQR_line_MHz": 0.619}, "Cu2": {"Vzz_1e21_V_per_m2": -0.66, "asymmetry": 0.0, "Vzz_axis": "along c (towards a neighbouring As)", "isotope": "63Cu", "quadrupole_coupling_size_MHz": 3.52, "highest_NQR_line_MHz": 1.76}, "As1": {"Vzz_1e21_V_per_m2": -13.2, "asymmetry": 0.0, "isotope": "75As", "quadrupole_coupling_size_MHz": 99.5, "highest_NQR_line_MHz": 49.8}, "As2": {"Vzz_1e21_V_per_m2": 0.44, "asymmetry": 0.0, "isotope": "75As", "quadrupole_coupling_size_MHz": 3.32, "highest_NQR_line_MHz": 1.66}}}, "structure": {"origin_choice": 2, "cell": {"a": 4.382, "c": 9.612}, "sites": [["La", "2c", 0.25, 0.25, 0.2523], ["Cu", "2a", 0.75, 0.25, 0], ["Cu", "2c", 0.25, 0.25, 0.6191], ["As", "2b", 0.75, 0.25, 0.5], ["As", "2c", 0.25, 0.25, 0.8679]], "relaxed_in": "r²SCAN", "starting_structure": "a calculated one from the Alexandria database"}, "ground_state": {"method": "r²SCAN", "program": "dft", "energy_above_hull_meV_per_atom": 53, "magnetic_order": "none"}, "notes_on_the_results": {"notes": ["By Löwdin's projections, Cu1's d orbitals hold 9.75 electrons, and dxy + dx²−y² − (dxz + dyz)/2 − dz² is +0.01, with z along the axis of Vzz; Cu2's d orbitals hold 9.70 electrons, and dxy + dx²−y² − (dxz + dyz)/2 − dz² is 0.00, with z along the axis of Vzz. These counts move charge from anions to cations, so they compare only between sites with like neighbours, and to about 0.03 electron. A positive imbalance makes Vzz more positive, but uneven p orbitals, which aren't counted, often outweigh it.", "At La, As1 and As2, a coarser mesh of k-points may change the gradient by up to a quarter, or by 0.04 × 10²¹ V/m² where it is small.", "The remaining notes are on the crystal's structure and ground state.", "The crystal lies 53 meV per atom above another structure of this formula, one built by analogy with a form of ThCu₂As₂, in space group Pnma."]}, "run_times": {"this_property": ["r²SCAN single point with electric field gradients (10 atoms, 2,028 k-points): 17 s on 16 vCPUs (AMD EPYC).", "r²SCAN single point with electric field gradients (10 atoms, 1,024 k-points): 59 s on 4 vCPUs (Intel Xeon).", "r²SCAN single point (10 atoms, 486 k-points): 41 s on 4 vCPUs (Intel Xeon).", "Together these used 11 vCPU-minutes."]}}